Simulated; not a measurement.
{"formula": "Na2CuPd2O6", "space_group": "C2/m", "property": "Bader charges", "method": {"name": "r²SCAN+U (U = 3 eV on Cu), with Bader's analysis of the density", "program": "our DFT code", "known_error": "In our tests on over 100 crystals, our DFT code's and VASP's mean charges of an element differed by 0.01 e in the median, and by about 0.3 e at most, in perchlorates, where our DFT code's match a calculation with all the electrons."}, "notes": ["A Bader charge is not an oxidation state: in a salt it's usually smaller, and in an alloy it also counts how the atoms share the space.", "Our own script averages the atoms' charges, and gives any maximum of the density on a bond between two like atoms of a non-metal or metalloid to those atoms.", "The remaining notes are on the crystal's structure and ground state.", "In our tests on ten oxides and oxychlorides of divalent Cu, the gap in r²SCAN with a U missed measured ones by 0.4 eV on average, and was from 1.0 too narrow to 0.4 too wide.", "r²SCAN+U can choose the wrong magnetic order, or give one to a crystal that really has none.", "Where Cu is beyond divalent, the gap and the moments can be false: r²SCAN with a U gave both to LaCuO₃, whose films are paramagnetic metals (Wang et al., arXiv:2504.07369, 2025)."], "values": {"mean_charges_e": {"Na": 0.88, "Cu": 1.22, "Pd": 1.46, "O": -0.98}, "mean_basin_volumes_Å3": {"Na": 8.1, "Cu": 9.2, "Pd": 11.2, "O": 13.4}}, "structure": {"cell": {"a": 5.161, "b": 9.302, "c": 5.626, "beta": 107.04}, "sites": [["Na", "4g", 0, 0.1597, 0], ["Cu", "2c", 0, 0, 0.5], ["Pd", "4h", 0, 0.3346, 0.5], ["O", "4i", 0.2652, 0, 0.3142], ["O", "8j", 0.234, 0.1798, 0.6986]], "relaxed_in": "r²SCAN+U (U = 3 eV on Cu)", "starting_structure": "a calculated one from the Alexandria database"}, "ground_state": {"method": "r²SCAN+U", "program": "our DFT code", "energy_above_hull_meV_per_atom": 0, "magnetic_order": "antiferromagnetic"}, "run_times": {"this_property": ["Our DFT code, r²SCAN+U single point with Bader charges (22 atoms, 144 k-points, spin-polarised): 61 s on 16 vCPUs (Intel Xeon)."]}}